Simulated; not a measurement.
{"film": "amorphous In–Zn oxide (In:Zn = 2:1)", "defect": "an oxygen vacancy", "method": "Plane-wave PAW DFT in VASP 6.6.1, with the potentials In_d, Ga_d_GW, Zn, O and H, at 450 eV, in a periodic amorphous cell of about 72 metal atoms, made self-consistent at the one k-point (¼, ¼, ¼). Each run begins with a rough one in PBEsol, which in a charged cell gives a BRMIX warning, as it starts from neutral atoms. Every run is a single point at a structure that r²SCAN relaxed in our DFT code, in a cell that a learned potential had quenched. A defect's structure is a minimum from a search about one site. It needn't be the lowest there, nor its charge the stable one. The cell has one defect for about 100 O, and a uniform background cancels any charge. Its O are matched to the perfect film's by the least movement, which also names any vacant site, and a distance from the defect is from the nearest of that site and its H. r²SCAN and LAK are meta-GGAs, and HSE06 is a screened hybrid. A quadrupole coupling, as NMR sees it, is C_Q = eQV_zz/h, where V_zz is the largest principal value in size of the electric field gradient at the nucleus, with the atoms at rest and no spin. η is that tensor's asymmetry, from 0 to 1, and near 1 the sign of C_Q means little. Q is 2.85783 for ²H, −25.58 for ¹⁷O, 772 for ¹¹⁵In, 107 for ⁷¹Ga and 122 for ⁶⁷Zn, in mb (Pyykkö, Mol. Phys. 116, 1328, 2018), the last good to 8%. The cores are frozen, so their polarisation is left out. The atoms described are any H, any hydroxyl's O, the nearest metal to any H on metal and, where electrons are trapped, the nearby metal or pair of metals whose spheres gain most s electrons in r²SCAN. Beside an H, those must also match the metals that hold the electrons in our DFT code. If that leaves no O or no metal, the most changed one is added, which is that within 4 Å whose 1s level the defect moves most, up or down. In, Ga and Zn count as bonded to O within 2.65, 2.35 and 2.5 Å, and to H within 2.45, 2.2 and 2.25, and H to O within 1.3.", "film's_making": "The film is modelled by 8 cubic, periodic and stoichiometric cells of 168 atoms, with no surface and no hydrogen of their own. A learned potential cooled each from a melt, at 30 K/ps from 1,900 to 700 K, at no pressure. Most compositions were cooled more slowly, but those like this one then tend to crystallise. r²SCAN relaxed the cells to zero pressure, though a cube keeps a shear stress of about 1 GPa, and aged them: it put a vacancy (neutral, and +2) or a proton at each O, or a hydride beside each metal atom, relaxed, undid that and relaxed again, and kept any form that was over 0.04 eV lower with no O–O or metal–metal bond. A wider search can still find lower ones. A sputtered or ALD film isn't made so, and its structure may differ.", "known_errors": "Against PySCF's r²SCAN with all electrons in 11 small molecules, the gradients at In, Ga and Zn were on average 10 to 12% too small with the usual potentials, and 2 to 4% with semicore ones, which free the next s and p shells. With either they were about 4% too small at O, and 3% too large at H. In four cells of amorphous InGaZnO₄, semicore potentials raised In's by 10%, Ga's by 9% and Zn's by 4%. No value here is corrected for that. In five defects' cells with the usual potentials, a cutoff of 600 eV or four k-points moved an element's in r²SCAN by under 1% on average. No larger cell was tried, and no second code has repeated a film.", "lab_check": "Against seven measured couplings of Zn, Ga and O in crystalline oxides and hydroxides, r²SCAN's median miss was 20%, which misses our bar of 15%, LAK's 20% and HSE06's 18%. r²SCAN's were 20 to 26% too small at three Ga, 43% at the one Zn, and up to 17% too large at three O. With semicore potentials, which we tried afterwards, its median miss was 18%. We found none at In or H, or in a film.", "series": "Quadrupole couplings: oxygen vacancies in amorphous In–Zn oxide (In:Zn = 2:1)", "cell": {"name": "cell 3, site 147", "atoms_with_no_defect": "In48 Zn24 O96", "side_Å": 13.03, "film's_density_g/cm³": 6.48}, "charge": "0", "metals_about_the_vacant_site_in_the_perfect_film": "In3Zn", "atoms_within_4_Å_of_the_defect_or_described_below,_by_their_numbers_in_this_cell,_xyz_in_Å": "the vacant site: 0.00 0.00 0.00; O 89: -0.85 1.15 -0.79; In 11: 0.32 -1.64 1.01; In 1: 2.11 0.07 -0.39; In 32: -0.39 2.25 0.90; Zn 55: -2.53 0.31 -1.23; O 104: 1.56 1.59 -1.91; O 103: -0.19 -2.83 -0.79; In 22: -0.20 -1.41 -2.60; O 98: 1.00 1.47 2.38; O 133: -1.37 -1.37 2.27; O 142: 1.88 -1.08 -2.34; O 77: 2.23 -1.38 1.92; In 19: -0.42 2.04 -2.70; O 83: -2.35 -1.44 -2.02; O 164: -1.76 1.87 2.62; O 166: -3.62 0.50 0.34; In 47: -2.91 0.12 2.25; O 97: 3.25 1.88 0.33", "about_this_form": ["In r²SCAN this form's highest filled level lies over the conduction edge or within 0.3 eV of it, so in a larger cell the band may take its electrons."], "nuclei": [{"nucleus": "¹⁷O of atom 77", "is": "the most changed O within 4 Å", "neighbours_(and_how_many_O_each_metal_has)": "In at 2.05 Å (5 O), In at 2.13 Å (4 O), In at 2.19 Å (5 O)", "from_the_defect_Å": 3.24, "in_the_perfect_film": "In at 2.11 Å (5 O), In at 2.13 Å (5 O), In at 2.32 Å (5 O), In at 2.33 Å (6 O)", "moved_from_there_Å": 0.38, "in_the_perfect_film_in_r²SCAN": {"C_Q_MHz": 2.24, "η": 0.98}, "C_Q_MHz": {"r²SCAN": 4.23, "LAK": 3.93, "HSE06": 4.68}, "η": {"r²SCAN": 0.38, "LAK": 0.4, "HSE06": 0.4}}, {"nucleus": "¹¹⁵In of atom 1", "is": "a metal with a share of the trapped electrons", "neighbours": "O at 2.19, 2.22, 2.26 and 2.27 Å; nearest metal In at 2.85 Å", "from_the_defect_Å": 2.15, "in_the_perfect_film": "O at 2.16, 2.16, 2.20, 2.22, 2.25 and 2.33 Å; nearest metal In at 3.11 Å", "moved_from_there_Å": 0.1, "s_electrons_gained_in_r²SCAN": 0.13, "in_the_perfect_film_in_r²SCAN": {"C_Q_MHz": -136, "η": 0.99}, "C_Q_MHz": {"r²SCAN": 101, "LAK": 108, "HSE06": 109}, "η": {"r²SCAN": 0.76, "LAK": 0.96, "HSE06": 0.91}}, {"nucleus": "¹¹⁵In of atom 11", "is": "a metal with a share of the trapped electrons", "neighbours": "O at 2.12, 2.13, 2.22 and 2.25 Å; nearest metal In at 2.85 Å", "from_the_defect_Å": 1.96, "in_the_perfect_film": "O at 2.09, 2.09, 2.11, 2.17 and 2.18 Å; nearest metal Zn at 2.98 Å", "moved_from_there_Å": 0.22, "s_electrons_gained_in_r²SCAN": 0.09, "in_the_perfect_film_in_r²SCAN": {"C_Q_MHz": -145, "η": 0.35}, "C_Q_MHz": {"r²SCAN": 171, "LAK": 171, "HSE06": 180}, "η": {"r²SCAN": 0.91, "LAK": 0.96, "HSE06": 0.91}}], "other_atoms_within_4_Å": {"columns": "the atom (and its neighbours), its distance from the defect in Å, C_Q in MHz in the perfect film in r²SCAN, the same here in r²SCAN, LAK and HSE06, and η here in r²SCAN", "rows": ["O 89 (In2Zn, was In3Zn) 1.63 1.47 -4.51 -4.31 -4.80 0.88", "In 32 (5 O, was 6 O) 2.45 136 164 164 175 0.67", "Zn 55 (4 O) 2.83 47.7 22.0 22.5 22.3 0.39", "O 104 (In4) 2.93 -1.93 1.55 1.56 1.63 0.85", "O 103 (In3Zn) 2.94 2.11 2.40 2.22 2.50 0.50", "In 22 (5 O) 2.96 -240 -212 -210 -223 0.34", "O 98 (In3Zn) 2.97 2.22 2.77 2.63 2.92 0.90", "O 133 (In3Zn) 2.99 -1.31 1.36 1.13 1.47 0.84", "O 142 (In3Zn) 3.19 -1.13 1.77 1.68 2.04 0.71", "In 19 (6 O) 3.41 -225 -159 -159 -170 0.58", "O 83 (In2Zn2) 3.41 -3.29 -2.45 -2.28 -2.65 0.90", "O 164 (In4) 3.66 1.94 1.68 1.58 1.79 0.82", "O 166 (In2Zn2) 3.67 2.06 -2.27 -2.12 -2.39 0.81", "In 47 (5 O) 3.68 171 191 190 201 0.69", "O 97 (In3Zn) 3.77 2.84 2.10 1.98 2.26 0.78"]}, "run_times": ["r²SCAN ground state, with core levels and field gradients, in VASP, 2 runs (167 to 168 atoms): 628 to 779 s each on 16 vCPUs (Intel Xeon).", "LAK ground state, with core levels and field gradients, in VASP (167 atoms): 829 s on 16 vCPUs (AMD EPYC).", "HSE06 ground state, with core levels and field gradients, in VASP (167 atoms): 2,614 s on 16 vCPUs (Intel Xeon)."]}